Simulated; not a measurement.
{"material": "amorphous SiO₂/largely crystalline HfO₂ with an oxide layer of 75% W and 25% Sr", "family": "dipole layers between amorphous silica and largely crystalline hafnia", "design": {"dopant": "W", "codopant": "Sr", "share": 25}, "added_cations_1e14_per_cm2": {"Sr": 1.81, "W": 5.44}, "method": "Learned potentials made this structure. NEP89 quenched the two films, and PET-MAD relaxed them, and then, with every mass set to 25 u, melted the middle of the stack at 5000 K, held it at 3200 K for 4.5 ps, cooled it to 1400 K in 9 ps and then to 100 K, and relaxed it. r²SCAN at 500 eV (PAW, Γ point, dipole correction) then relaxed it for up to 12 steps, towards 0.12 eV/Å. Atoms tagged 0 stayed where the potentials put them, and those tagged 2 moved as one body. The undoped stacks' and crystalline oxides' values were calculated beforehand in the DFT code, with the same PAW files. A threshold shift is the vacuum step of a blank, which is the same stack with a layer of HfO₂, less this stack's.", "check_against_measurements": "This method missed its check: for six elements, differences between mean shifts were 0.32 V off, where 0.25 was allowed and predicting no change gives 0.44. That supports a large change's direction, and not its size. The other quantities are unchecked. Measured with Sr alone, in other stacks: the most negative of five caps of unknown dose (Kirsch et al., Applied Physics Letters, 2008), whose shifts were 0.25 to 0.6 V in size (Sivasubramani et al., VLSI Symposium 2007). No measured shift was compared for W.", "limits": "There is no silicon channel, gate metal or fixed charge, and the layer was put at the interface by hand. The potentials have no explicit long-range electrostatics. PET-MAD's energies favour large dipoles more than r²SCAN's do, so it probably exaggerates differences between layers. The slab's free faces can set its gap. The melt's height is fixed by an assumed volume for each oxide, which the added thickness mostly repeats.", "note": "This is one small glass. Its step scatters from glass to glass by 0.6 to 1.2 V, depending on the layer, so only the mean of many is a prediction. A state's shares are as the DFT code divides it among the atoms, and another division would give other shares.", "zero_of_the_shifts": "The blank only adds HfO₂ to HfO₂, which should shift nothing, yet its vacuum step lies 0.26 ± 0.05 V from that of the stack with no layer, for an unknown cause. So the zero of these shifts is unsure by about that much, and those from the blank were mostly more negative than the measured ones.", "threshold_shift_of_all_cells_V": {"mean": -0.501, "standard_error": 0.077, "cells": 128, "mean_from_the_stack_with_no_layer": -0.236}, "r2SCAN": {"vacuum_step_hafnia_less_silica_eV": -0.976, "slab_gap_eV": 2.992, "highest_filled_state_shares": {"O": 0.94, "Si": 0.0, "Hf": 0.05, "W": 0.01, "Sr": 0.0}, "lowest_empty_state_shares": {"O": 0.38, "Si": 0.0, "Hf": 0.05, "W": 0.56, "Sr": 0.0}, "threshold_shift_V": -0.439, "largest_force_left_eV_per_angstrom": 0.151, "dopants": {"Sr": {"effective_coordination_number": 5.04, "oxygen_bond_angstrom": 2.51, "share_of_its_oxygens_on_Si": 0.45, "share_of_its_oxygens_on_Hf": 0.0}, "W": {"effective_coordination_number": 4.29, "oxygen_bond_angstrom": 1.816, "share_of_its_oxygens_on_Si": 0.07, "share_of_its_oxygens_on_Hf": 0.63}}, "Si_O_Si_bridges": 46, "oxygens_on_one_Si": 4, "O_O_bonds": 0}, "structure_from_the_learned_potentials": {"cell_angstrom": [10.5, 10.5, 30.0], "elements": "O O O O O Si Si O Si Si Si O Si Si O O O Si O Si Si O O Si Si Si O O O O O Si O O O O O O O O Si O O O Si O O O O O O O O Si O O O Si Si O Si Si Si O Si O Si O O O O O Hf O O O Hf O Hf O O O O O O O Hf O O O Hf Hf O O O O Hf O O O O O O Hf Hf O Hf O Hf O O Hf O O Hf Hf O O Hf O Hf O Hf O Hf O Hf O O Hf O Hf O O Hf O O O O O O O Hf Hf W O O O O O O O O W O W W W O O O O O Sr O Sr O W O O O O", "tags": "1010110000001111001011010011000100110011101000010101110010110100101101102112222212121122122122212121111111122221112221122112111222121212212112111111111111111111111111111111", "positions_angstrom": [[10.209, 7.778, 10.999], [6.463, 9.793, 5.085], [8.96, 5.95, 12.438], [7.145, 3.904, 5.466], [7.229, 1.055, 16.022], [9.299, 0.776, 8.825], [5.062, 9.721, 5.923], [4.737, 3.018, 6.009], [2.286, 0.317, 6.002], [1.471, 7.931, 7.272], [6.609, 5.971, 8.358], [3.157, 4.156, 7.739], [2.269, 5.034, 11.808], [9.07, 7.521, 12.121], [1.242, 8.178, 8.89], [2.754, 1.193, 12.474], [5.326, 6.929, 7.984], [5.747, 4.28, 6.2], [2.772, 6.483, 12.312], [3.699, 2.698, 7.199], [0.445, 8.911, 10.099], [4.595, 2.476, 11.043], [3.79, 0.089, 5.366], [3.923, 2.444, 12.542], [8.681, 3.822, 6.034], [6.807, 9.943, 8.352], [9.821, 9.943, 9.56], [5.065, 7.49, 11.384], [4.597, 8.189, 5.813], [6.177, 4.528, 7.751], [0.676, 4.201, 8.378], [3.797, 1.764, 9.831], [8.748, 3.639, 7.654], [8.982, 10.395, 5.146], [9.104, 3.287, 12.648], [6.803, 6.266, 9.927], [1.889, 9.407, 6.714], [8.011, 6.479, 7.637], [9.78, 2.136, 9.551], [7.656, 0.74, 8.842], [2.148, 4.016, 9.014], [4.516, 2.015, 8.418], [1.37, 9.782, 11.111], [9.978, 0.842, 7.362], [9.97, 1.032, 5.746], [5.452, 10.163, 7.462], [8.366, 7.775, 5.323], [2.337, 2.518, 9.668], [2.732, 6.909, 7.019], [3.429, 9.093, 12.526], [0.962, 0.732, 5.138], [5.829, 2.569, 17.848], [3.633, 0.195, 10.25], [3.972, 7.558, 12.569], [9.45, 2.54, 5.387], [2.49, 1.681, 6.876], [2.97, 3.8, 12.629], [7.912, 9.303, 5.664], [6.459, 7.716, 10.618], [6.438, 8.97, 9.589], [9.066, 6.73, 6.378], [9.585, 4.562, 11.845], [4.341, 6.862, 6.674], [4.889, 5.607, 5.769], [2.817, 10.28, 11.615], [9.337, 5.275, 5.696], [9.733, 3.65, 8.948], [4.605, 7.146, 13.998], [0.046, 7.358, 6.708], [2.516, 5.048, 10.199], [9.309, 4.558, 10.219], [7.828, 9.237, 7.298], [9.66, 9.435, 23.375], [8.641, 9.124, 16.275], [9.534, 9.431, 21.214], [0.273, 0.686, 23.096], [6.992, 7.685, 24.466], [5.84, 2.435, 24.905], [4.401, 2.433, 23.386], [3.032, 9.427, 24.848], [4.146, 9.323, 21.244], [0.588, 5.936, 24.911], [6.7, 7.397, 19.563], [5.841, 5.939, 24.905], [5.968, 4.846, 14.99], [1.664, 2.16, 20.469], [6.992, 4.186, 24.471], [3.031, 5.93, 24.859], [7.021, 9.551, 20.916], [0.274, 4.184, 23.099], [9.657, 2.436, 23.378], [2.968, 0.608, 20.671], [2.995, 0.684, 22.9], [5.521, 4.183, 23.09], [3.032, 2.426, 24.864], [1.102, 9.247, 17.205], [9.659, 5.936, 23.374], [3.908, 4.256, 19.328], [0.588, 2.433, 24.915], [4.032, 2.463, 21.281], [0.816, 2.521, 17.6], [7.632, 8.061, 11.66], [6.764, 7.552, 15.507], [5.407, 2.756, 19.824], [2.695, 7.594, 20.796], [7.001, 2.302, 20.93], [0.422, 9.37, 19.157], [5.522, 7.682, 23.08], [4.403, 5.932, 23.385], [2.998, 7.671, 22.9], [8.279, 2.439, 24.843], [8.319, 7.839, 20.754], [3.735, 6.208, 16.439], [0.883, 7.057, 15.546], [1.74, 7.681, 24.485], [1.739, 4.18, 24.491], [8.248, 4.185, 22.886], [3.35, 8.849, 16.253], [2.223, 7.39, 17.193], [8.248, 0.69, 22.886], [6.989, 0.686, 24.469], [4.024, 7.704, 19.074], [2.473, 4.182, 20.824], [8.279, 9.436, 24.836], [8.281, 4.059, 20.742], [4.345, 6.146, 21.186], [5.482, 9.202, 19.716], [2.996, 4.173, 22.907], [0.589, 9.433, 24.912], [4.405, 9.432, 23.377], [9.417, 8.367, 13.486], [1.741, 0.681, 24.487], [9.113, 8.298, 18.898], [0.276, 7.686, 23.091], [7.576, 7.74, 17.436], [5.841, 9.435, 24.899], [8.28, 5.939, 24.838], [9.507, 2.438, 21.277], [8.25, 7.683, 22.884], [4.84, 0.681, 19.554], [6.493, 4.579, 19.947], [5.519, 0.685, 23.084], [5.124, 5.924, 19.289], [8.358, 0.708, 20.704], [10.489, 5.663, 16.237], [4.412, 0.641, 16.846], [1.666, 9.49, 20.796], [9.573, 0.666, 14.355], [7.48, 0.729, 18.808], [6.055, 6.248, 17.436], [10.052, 0.754, 19.384], [1.468, 7.587, 19.083], [4.962, 2.296, 13.678], [0.154, 2.629, 19.173], [0.711, 4.722, 12.094], [5.37, 6.367, 15.549], [8.636, 9.688, 14.553], [6.268, 0.842, 17.446], [9.004, 5.945, 21.123], [8.969, 3.361, 18.936], [10.361, 4.262, 15.186], [7.112, 10.045, 13.847], [1.213, 5.439, 17.484], [0.724, 2.395, 13.854], [1.977, 0.874, 15.52], [7.196, 2.638, 14.081], [2.349, 0.273, 18.656], [2.691, 10.454, 16.807], [0.732, 4.253, 19.792], [1.761, 5.96, 21.27], [6.153, 9.35, 17.743], [8.913, 6.212, 16.927]]}, "structure_after_r2SCAN": {"cell_angstrom": [10.5, 10.5, 30.0], "elements": "O O O O O Si Si O Si Si Si O Si Si O O O Si O Si Si O O Si Si Si O O O O O Si O O O O O O O O Si O O O Si O O O O O O O O Si O O O Si Si O Si Si Si O Si O Si O O O O O Hf O O O Hf O Hf O O O O O O O Hf O O O Hf Hf O O O O Hf O O O O O O Hf Hf O Hf O Hf O O Hf O O Hf Hf O O Hf O Hf O Hf O Hf O Hf O O Hf O Hf O O Hf O O O O O O O Hf Hf W O O O O O O O O W O W W W O O O O O Sr O Sr O W O O O O", "tags": "1010110000001111001011010011000100110011101000010101110010110100101101102112222212121122122122212121111111122221112221122112111222121212212112111111111111111111111111111111", "positions_angstrom": [[10.146, 7.791, 10.93], [6.463, 9.793, 5.085], [8.913, 5.978, 12.396], [7.145, 3.904, 5.466], [7.737, 1.761, 15.962], [9.282, 0.795, 8.818], [5.062, 9.721, 5.923], [4.737, 3.018, 6.009], [2.286, 0.317, 6.002], [1.471, 7.931, 7.272], [6.609, 5.971, 8.358], [3.157, 4.156, 7.739], [2.301, 5.152, 11.755], [9.034, 7.544, 12.078], [1.239, 8.202, 8.883], [2.745, 1.281, 12.445], [5.326, 6.929, 7.984], [5.747, 4.28, 6.2], [2.822, 6.562, 12.344], [3.699, 2.698, 7.199], [0.419, 8.934, 10.079], [4.611, 2.514, 11.026], [3.79, 0.089, 5.366], [3.909, 2.523, 12.511], [8.681, 3.822, 6.034], [6.807, 9.943, 8.352], [9.79, 9.955, 9.541], [5.01, 7.548, 11.296], [4.597, 8.189, 5.813], [6.177, 4.528, 7.751], [0.676, 4.201, 8.378], [3.788, 1.804, 9.831], [8.748, 3.639, 7.654], [8.982, 10.395, 5.146], [9.231, 3.37, 12.689], [6.802, 6.278, 9.926], [1.889, 9.407, 6.714], [8.011, 6.479, 7.637], [9.776, 2.146, 9.548], [7.64, 0.761, 8.816], [2.154, 4.062, 9.012], [4.516, 2.015, 8.418], [1.326, 9.808, 11.1], [9.978, 0.842, 7.362], [9.97, 1.032, 5.746], [5.452, 10.163, 7.462], [8.366, 7.775, 5.323], [2.34, 2.58, 9.686], [2.732, 6.909, 7.019], [3.413, 9.194, 12.495], [0.962, 0.732, 5.138], [6.342, 3.25, 17.766], [3.578, 0.244, 10.231], [3.99, 7.684, 12.536], [9.45, 2.54, 5.387], [2.49, 1.681, 6.876], [2.96, 3.888, 12.556], [7.912, 9.303, 5.664], [6.441, 7.73, 10.604], [6.458, 8.977, 9.58], [9.066, 6.73, 6.378], [9.628, 4.63, 11.821], [4.341, 6.862, 6.674], [4.889, 5.607, 5.769], [2.757, 10.362, 11.6], [9.337, 5.275, 5.696], [9.733, 3.656, 8.946], [4.744, 7.434, 13.938], [0.046, 7.358, 6.708], [2.554, 5.144, 10.146], [9.299, 4.571, 10.206], [7.828, 9.237, 7.298], [10.267, 10.122, 23.296], [9.017, 9.683, 16.111], [10.142, 10.091, 21.098], [0.88, 1.372, 23.017], [7.598, 8.371, 24.387], [6.447, 3.122, 24.826], [5.007, 3.12, 23.307], [3.639, 10.113, 24.769], [4.737, 10.046, 21.198], [1.195, 6.622, 24.832], [7.282, 8.06, 19.468], [6.447, 6.625, 24.826], [6.284, 5.39, 15.01], [2.246, 2.837, 20.402], [7.599, 4.872, 24.392], [3.638, 6.616, 24.78], [7.635, 10.218, 20.845], [0.88, 4.87, 23.02], [10.264, 3.122, 23.299], [3.538, 1.292, 20.599], [3.602, 1.37, 22.822], [6.127, 4.87, 23.011], [3.638, 3.112, 24.785], [1.538, 9.95, 17.099], [10.266, 6.622, 23.295], [4.496, 4.92, 19.241], [1.195, 3.119, 24.836], [4.628, 3.15, 21.204], [1.311, 3.16, 17.478], [7.57, 8.081, 11.694], [6.975, 8.202, 15.388], [5.991, 3.442, 19.756], [3.264, 8.29, 20.73], [7.593, 2.985, 20.856], [0.967, 10.057, 19.09], [6.128, 8.368, 23.001], [5.01, 6.618, 23.306], [3.605, 8.358, 22.821], [8.886, 3.126, 24.764], [8.917, 8.508, 20.636], [4.084, 6.841, 16.502], [1.195, 7.755, 15.326], [2.347, 8.367, 24.406], [2.345, 4.867, 24.412], [8.855, 4.872, 22.808], [3.802, 9.459, 16.189], [2.512, 8.052, 17.0], [8.855, 1.376, 22.807], [7.596, 1.372, 24.39], [4.676, 8.413, 19.153], [3.094, 4.89, 20.754], [8.886, 10.122, 24.757], [8.848, 4.746, 20.678], [4.876, 6.739, 21.146], [6.067, 9.894, 19.68], [3.602, 4.86, 22.828], [1.196, 10.12, 24.834], [5.012, 10.118, 23.298], [9.459, 8.37, 13.421], [2.347, 1.368, 24.408], [9.657, 8.947, 18.764], [0.883, 8.372, 23.012], [7.974, 8.387, 17.334], [6.447, 10.122, 24.82], [8.887, 6.626, 24.759], [10.106, 3.135, 21.19], [8.857, 8.37, 22.805], [5.395, 1.366, 19.464], [7.069, 5.265, 19.88], [6.125, 1.372, 23.005], [5.675, 6.599, 19.245], [8.948, 1.392, 20.623], [10.784, 6.346, 15.987], [4.941, 1.279, 16.758], [2.248, 10.165, 20.724], [10.414, 0.55, 14.048], [8.016, 1.421, 18.741], [6.475, 6.887, 17.362], [10.622, 1.441, 19.308], [2.074, 8.286, 18.954], [4.929, 2.467, 13.67], [0.75, 3.332, 19.086], [0.735, 4.902, 12.005], [5.677, 6.931, 15.519], [9.086, 9.964, 14.33], [6.785, 1.523, 17.387], [9.59, 6.62, 21.036], [9.571, 4.084, 18.878], [10.745, 4.917, 14.972], [7.702, 10.778, 13.689], [1.412, 6.171, 17.322], [0.895, 2.759, 13.971], [2.479, 1.521, 15.483], [7.143, 3.03, 13.945], [2.89, 0.909, 18.579], [3.216, 11.093, 16.741], [1.446, 4.935, 19.592], [2.312, 6.657, 21.168], [6.684, 10.029, 17.686], [9.182, 6.841, 16.644]]}, "run_times": ["melt and quench of 2 cells with the learned potential PET-MAD, 64 runs (172 atoms): 2,326 to 5,954 s each on 4 vCPUs (AMD EPYC, Intel Xeon).", "r²SCAN relaxation, 128 runs (172 atoms): 147 to 1,812 s each on 16 vCPUs (AMD EPYC, Intel Xeon).", "HSE06 single point, 4 runs (172 atoms): 486 to 867 s each on 16 vCPUs (AMD EPYC, Intel Xeon)."]}